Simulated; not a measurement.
{"formula": "Y4Ni3Ga", "space_group": "Pmm2", "property": "Bader charges", "method": {"name": "r²SCAN, with Bader's analysis of the density", "program": "our DFT code", "known_error": "In our tests on over 100 crystals, our DFT code's and VASP's mean charges of an element differed by 0.01 e in the median, and by about 0.3 e at most, in perchlorates, where our DFT code's match a calculation with all the electrons."}, "notes": ["A Bader charge is not an oxidation state: in a salt it's usually smaller, and in an alloy it also counts how the atoms share the space.", "Our own script averages the atoms' charges, and gives any maximum of the density on a bond between two like atoms of a non-metal or metalloid to those atoms.", "Electrons between the atoms, as in an electride, count as an atom's unless the density has a maximum there."], "values": {"mean_charges_e": {"Y": 1.49, "Ni": -1.51, "Ga": -1.44}, "mean_basin_volumes_Å3": {"Y": 17.2, "Ni": 24.0, "Ga": 26.6}}, "structure": {"cell": {"a": 3.779, "b": 4.278, "c": 10.361}, "sites": [["Y", "1a", 0, 0, 0], ["Y", "1b", 0, 0.5, 0.2946], ["Y", "1c", 0.5, 0, 0.5067], ["Y", "1d", 0.5, 0.5, 0.7727], ["Ni", "1a", 0, 0, 0.7067], ["Ni", "1b", 0, 0.5, 0.5738], ["Ni", "1c", 0.5, 0, 0.213], ["Ga", "1d", 0.5, 0.5, 0.0744]], "relaxed_in": "r²SCAN", "starting_structure": "a calculated one from the Alexandria database"}, "ground_state": {"method": "r²SCAN", "program": "our DFT code", "energy_above_hull_meV_per_atom": 28, "magnetic_order": "none"}, "run_times": {"this_property": ["Our DFT code, r²SCAN single point with Bader charges (8 atoms, 528 k-points): 71 s on 4 vCPUs (AMD EPYC)."]}}